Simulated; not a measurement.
{"formula": "CdGa4Sb4Se", "space_group": "R3m", "property": "point defect", "of": {"defect": "Se on Sb's site", "site": ["Sb", "3a", 0, 0, 0.9478]}, "method": {"name": "HSE06 supercell at one k-point, with the atoms held where r²SCAN+rVV10 left them after a search in PBEsol, and corrected for its size", "program": "VASP 6.6.1, with our DFT code for the band gap and the permittivities, and pydefect 0.10.1 for the correction"}, "notes": ["Only the nearest neighbours are listed, so longer bonds may be left out.", "A shallow level's depth isn't the hybrid's own, since the model takes its mass and permittivity from the study in r²SCAN.", "The remaining notes are on the crystal's structure and ground state.", "The ground state's two gaps alone don't show whether spin–orbit coupling has inverted the bands.", "With spin–orbit coupling a gap in r²SCAN+rVV10 is usually too narrow, unless the bands are inverted, so it needn't be nearer the real one than the gap without."], "caution": "Some of these results are doubtful; see the notes after them.", "values": {"host_band_gap_eV": 0.8, "stable_charges": [1, 0], "transition_levels": [{"charges": "+1/0", "above_valence_band_eV": 0.8, "below_conduction_band_eV": 0.0, "kind": "shallow donor"}]}, "structure": {"cell": {"a": 4.312, "c": 53.007}, "sites": [["Cd", "3a", 0, 0, 0], ["Ga", "3a", 0, 0, 0.1981], ["Ga", "3a", 0, 0, 0.3986], ["Ga", "3a", 0, 0, 0.5979], ["Ga", "3a", 0, 0, 0.7982], ["Sb", "3a", 0, 0, 0.1481], ["Sb", "3a", 0, 0, 0.5479], ["Sb", "3a", 0, 0, 0.7481], ["Sb", "3a", 0, 0, 0.9478], ["Se", "3a", 0, 0, 0.3526]], "relaxed_in": "r²SCAN+rVV10", "starting_structure": "a calculated one, made by putting other elements into a structure from the Materials Project or the Crystallography Open Database and relaxing it with the learned potential PET-OMat"}, "ground_state": {"method": "r²SCAN+rVV10", "program": "our DFT code", "energy_above_hull_meV_per_atom": 7, "magnetic_order": "none"}, "notes_on_the_results": {"notes": ["Charges from +1 to −1 were calculated, in a supercell of 70 atoms whose images lie 11.4 Å apart. There, at one mean-value k-point, away from Γ, VASP relaxed 13 defect structures with PBEsol, and then, with r²SCAN+rVV10, the best at each charge that the defect held. A relaxation stops, often at its first step in the second functional, once it is predicted to gain under 4 meV more in the first or 8 meV in the second, and that gain is counted. One that runs out of steps may have up to 50 meV left. The size correction (after Kumagai and Oba) uses a static permittivity of 13.3, from our DFT code's perturbation theory with r²SCAN. That functional gives this crystal a direct gap of only 0.47 eV, so the permittivity is a rough one, from a coarse k-mesh that avoids the points of high symmetry. Of three sites it is on the one that is lowest at a charge of +1, by 0.12 and 0.27 eV in PBEsol. Its other charges were started only there, and on another site its levels may differ. Of the four sites that Sb has, only three were calculated.", "VASP then ran HSE06 on two of the defect's structures and on the perfect cell, with the atoms held. Those are the states that were stable in r²SCAN or might become so, and the hybrid hasn't tested any other charge. The valence-band top is the perfect cell's highest level, moved by r²SCAN's step from its k-point to the true top, and the gap of 0.8 eV is HSE06's by our DFT code. These values leave out spin–orbit coupling, which narrows the ground state's gap by 0.21 eV.", "As the Fermi level rises through the gap, the defect's charge goes from +1 to 0. (+1/0) is shallow: no deeper state of its electron was found, and a hydrogen-like model with a calculated band mass of 0.076 free-electron masses binds it by under 0.01 eV. No negative state was found to be stable in the gap.", "Counting from the valence-band top, the study from r²SCAN+rVV10's energies, in the same gap, has (+1/0) shallow, under 0.01 eV from the conduction-band bottom by a hydrogen-like model.", "At a charge of +1, it has 3 Ga at 2.58 to 2.63 Å and 1 Cd at 2.75 Å, where Sb had 3 Ga at 2.64 Å and 1 Cd at 2.77 Å.", "In HSE06 some of the charge is in a band at a charge of 0, so that state is left out.", "At a charge of −1 the extra electrons spread widely from each of the search's usual starting structures that settled in PBEsol, whose conduction band lies too low. So four distorted starting structures were relaxed again at a k-point where that band lies 0.45 eV higher. The lowest structure that kept those electrons localised was relaxed in r²SCAN+rVV10 at the usual k-point, and kept them there too.", "These further numbers aren't settled. A state at a charge of 0 isn't counted, since some of the charge is in a band. If it is counted, then by HSE06's own states, at +1 and 0, (+1/0) lies 0.33 eV inside the conduction band. The energy of so spread an electron depends on the cell. At its one k-point, the perfect crystal's lowest empty level lies 0.62 eV above the conduction-band bottom, and the electron gains up to 0.07 eV by exchange with itself.", "The remaining notes are on the crystal's structure and ground state.", "In r²SCAN+rVV10, a gap as narrow as this crystal's is often half the real one, or less."], "on_the_method": {"known_error": "This sort of defect wasn't checked systematically, but donors' levels deeper than 0.1 eV were 0.3 eV from measured ones on average, and anion vacancies' 0.5 eV."}}, "run_times": {"this_property": ["Our DFT code, r²SCAN single point, 2 runs (10 atoms): 5 s (49 k-points) and 10 s (169 k-points) on 4 vCPUs (AMD EPYC 9R45).", "Our DFT code, r²SCAN single point with band energies, 2 runs (10 atoms, 100 k-points): 11 s (bands at 20 k-points) and 19 s (bands at 55 k-points) on 4 vCPUs.", "Our DFT code, HSE06 single point with band energies (10 atoms, 64 k-points, bands at 3 k-points): 2.7 min on 16 vCPUs (AMD EPYC).", "Our DFT code, r²SCAN single point with band energies (10 atoms, 100 k-points, bands at 4 k-points): 11 s on 4 vCPUs (AMD EPYC).", "Our DFT code, r²SCAN DFPT permittivity and Born charges with their ground state (10 atoms, 25 k-points): 5.5 min on 4 vCPUs (AMD EPYC).", "Our DFT code, r²SCAN DFPT Γ-point phonons with their ground state (10 atoms, 25 k-points): 6.0 min on 16 vCPUs (AMD EPYC).", "pydefect, finite-size charge corrections, 14 runs: 2 to 4 s each on 4 vCPUs (AMD EPYC), summing to 41 s.", "Its runs, timed or not, include those on the perfect crystal, and the semilocal search for the defect's structures."]}}